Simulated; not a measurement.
{"formula": "Ca2MnVO6", "space_group": "P-1", "property": "orbital make-up of the electronic states", "method": {"name": "r²SCAN+U (U = 1.7 eV on Mn and 1 eV on V), with Löwdin's projections of the states", "program": "our DFT code", "known_error": "In our tests on eleven compounds of Cr to Ni, VASP's U, which acts on other orbitals than our DFT code's, gave the d states 1 to 9 points more of the valence edge, in one made the lowest empty state another band's, and moved the d states' centre up by up to 0.4 eV and the anion's p down by up to 0.6 in the five where those were compared, while another choice of orbitals often changes a share by 10 to 60% of itself."}, "notes": ["Our DFT code projects the states on free atoms' orbitals, made orthogonal by Löwdin's method, and our own script averages over energy, so counts and shares are approximate.", "A shell's centre is the mean energy of the middle 80% of its filled states, over all its element's atoms, and its marks are the means around their 10% and 90% points. Its count includes its share of the bonds, so a formally empty shell has one too.", "What a shell has below the lowest energy that is counted, as in the 2s bands of N, O and F, is left out, so its count can be short.", "Energies are from the Fermi level, and states are counted down to −12 eV. A shell may have gaps between its marks, so its centre is a mean and needn't be a level. Weight in a distant band can pull a mark far out, and the centre too.", "The U lowers the filled states of the shell that it acts on and raises the empty ones, so these figures depend on its size.", "Densities of states are of both spins, and are converged to about 5%, except beside narrow peaks and in dips. Those at the Fermi level are averaged over about 0.1 eV, so beside a steep edge they take in its tail.", "The rest of the states lies in shells that aren't named, such as most elements' outer s, or in no orbital, as between the atoms. Most metals' empty p shells aren't projected on, so their neighbours' counts and shares take in part of that weight.", "The empty d shell of Ca is projected on for the shares, and not for the counts.", "The d shell of Ca is wide enough to take in part of the neighbours' states, so its weight at the Fermi level can be too high.", "The remaining notes are on the crystal's structure and ground state.", "r²SCAN+U can choose the wrong magnetic order, or give one to a crystal that really has none.", "With a U, an order of the d orbitals can distort a crystal far more than it really does."], "caution": "The crystal's structure or ground state is in some doubt; see the notes after the results.", "structure": {"cell": {"a": 5.36, "b": 5.469, "c": 7.422, "alpha": 89.66, "beta": 89.68, "gamma": 87.01}, "sites": [["Ca", "2i", 0.004, 0.5492, 0.2492], ["Ca", "2i", 0.4888, 0.046, 0.2497], ["Mn", "1a", 0, 0, 0], ["Mn", "1h", 0.5, 0.5, 0.5], ["V", "1b", 0, 0, 0.5], ["V", "1e", 0.5, 0.5, 0], ["O", "2i", 0.0783, 0.0188, 0.7484], ["O", "2i", 0.1839, 0.2696, 0.4577], ["O", "2i", 0.2285, 0.3138, 0.0379], ["O", "2i", 0.2912, 0.7938, 0.4589], ["O", "2i", 0.2958, 0.7907, 0.0408], ["O", "2i", 0.4234, 0.5216, 0.7515]], "relaxed_in": "r²SCAN+U (U = 1.7 eV on Mn and 1 eV on V)", "starting_structure": "a calculated one from the Alexandria database"}, "values": {"filled_shells": {"Mn 3d": {"electrons_per_atom": 4.9, "centre_eV": -4.22, "lower_mark_eV": -6.2, "upper_mark_eV": -1.3}, "V 3d": {"electrons_per_atom": 2.8, "centre_eV": -4.98, "lower_mark_eV": -6.2, "upper_mark_eV": -2.8}, "O 2p": {"electrons_per_atom": 5.1, "centre_eV": -3.62, "lower_mark_eV": -5.9, "upper_mark_eV": -1.8}}, "states_at_the_fermi_level_per_eV_per_atom": 0.016, "mean_states_per_eV_per_atom_in_ranges_from_the_fermi_level": {"−1.5 to 0 eV": 0.09, "−0.3 to 0 eV": 0.072, "0 to 0.3 eV": 0.019, "0 to 1.5 eV": 0.4}, "shares_at_the_fermi_level_percent": {"O 2p": 45, "Mn 3d": 38, "V 3d": 12, "Ca 3d": 1, "the rest": 5}, "states_at_the_fermi_level_per_eV_per_atom_of_its_element": {"Ca 3d": 0.001, "Mn 3d": 0.06, "V 3d": 0.02, "O 2p": 0.012}}, "ground_state": {"method": "r²SCAN+U", "program": "our DFT code", "energy_above_hull_meV_per_atom": 68, "magnetic_order": "antiferromagnetic"}, "notes_on_the_results": {"notes": ["Within 1.5 eV of the Fermi level the density of states, per eV and atom and averaged over about 0.1 eV, is highest (1.20) at +1.25 eV. It stays above half of that from +0.93 to +1.38 eV. Within 1.5 eV of the Fermi level it is lowest (0.011) at +0.05 eV.", "The remaining notes are on the crystal's structure and ground state.", "The crystal's relaxation began in space group P2_1/c with 20 atoms in the primitive cell, and didn't keep that symmetry.", "Against the structure on which the magnetic orders were first compared, the lowest one's relaxation strains the crystal by up to 2.8% and shifts atoms by up to 0.09 Å.", "The electrons with a U may settle in several states, and this is the lowest that a search found in this cell.", "The crystal comes out as a metal with its U, which suits insulators: a U favours moments, and an order of charges or orbitals that would open a gap can be missed."]}, "run_times": {"this_property": ["Our DFT code, r²SCAN+U single point with density of states, 2 runs (40 atoms, 5×5×5 k-mesh, 9×9×9 k-mesh for the density of states, spin-polarised): 10 min each on 16 vCPUs (AMD EPYC).", "Of these, the runs added for the analysis of the shells (methods run: r²SCAN+U) used 2.7 vCPU-hours.", "Of these, the runs added for the analysis of the Fermi level (methods run: r²SCAN+U) used 2.8 vCPU-hours.", "A calculation may also rest on runs that weren't added for it."]}}